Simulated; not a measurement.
{"formula": "LiF", "space_group": "Fm-3m", "property": "the optical frequencies, with the atoms that move in each", "method": {"name": "lattice dynamics at Γ, starting from the crystal as relaxed in HSE06", "program": "our DFT code", "run_in": "HSE06", "as_run": ["Our DFT code calculated the vibrations at Γ by perturbation theory in HSE06, for the relaxed crystal."], "in_general": "The harmonic frequencies at the zone centre of the primitive cell are calculated in the ground state's own method and magnetic order, for a metal or an insulator. They leave out the longitudinal shift, anharmonicity and the rest of the zone, so they can't show that a crystal is stable. Against 15 or more crystals' measurements, r²SCAN's and HSE06's highest frequency was typically 2 or 3% off, more if soft. Our DFT code gives the force constants, or VASP the forces on displaced atoms, from which our own scripts take them. The scripts impose the crystal's symmetry and the acoustic sum rule, and find the modes."}, "notes": ["Our DFT code calculated the vibrations at Γ by perturbation theory in HSE06, for the relaxed crystal."], "structure": {"cell": {"a": 4.011}, "sites": [["Li", "4a", 0, 0, 0], ["F", "4b", 0.5, 0.5, 0.5]], "relaxed_in": "HSE06", "starting_structure": "a measured one from the Crystallography Open Database"}, "values": {"lowest_optical_vibration_at_Γ_in_cm⁻¹": 287, "highest_vibration_at_Γ_without_the_longitudinal_shift_in_cm⁻¹": 287}, "notes_on_the_results": {"notes": ["Optical vibrations at Γ in cm⁻¹: 287 (×3). Its kinetic energy is 73% Li and 27% F. In a polar crystal these are the transverse frequencies.", "Each element's frequency in cm⁻¹, if one of its atoms moved in every primitive cell, all in step, with the other atoms held, as a root mean square over sites and directions: Li 246 and F 148. That leaves out the forces between an atom and its own copies, the nearest 2.8 Å away, so an atom that moved alone could be far faster. The root mean square of all the frequencies at Γ, with the three acoustic ones as zero, is 203 cm⁻¹."]}, "run_times": {"this_calculation": ["Our DFT code, HSE06 DFPT Γ-point phonons with their ground state (2 atoms, 8×8×8 k-mesh): 7 s on 16 vCPUs (Intel Xeon)."]}}